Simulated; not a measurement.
{"formula": "ScHfAg4", "space_group": "P4/mmm", "property": "plasma frequency and Fermi velocity", "method": {"name": "r²SCAN", "program": "The DFT code and BoltzTraP2 26.3.1", "known_error": "In our tests on 28 metals, its plasma frequencies missed the measured ones by 13% in the median and were mostly too high, most of all in the magnets Fe and FeSn, at 1.7 and 2.6 times the measured."}, "notes": ["BoltzTraP2 interpolated the bands from 1520 irreducible k-points. The sums over the Fermi surface are at 300 K, without spin–orbit coupling. The plasma frequency is Drude's, unscreened. All electrons are taken to have one mean free path λ, which isn't calculated. Correlations that make electrons heavier are left out.", "These are the figures of the magnetic order that is given, and can change much with that order.", "The remaining notes are on the crystal's structure and ground state.", "r²SCAN can give a metal moments that are too large, or that the real one lacks, and can choose the wrong order."], "caution": "The crystal's structure or ground state is in some doubt; see the notes after the results.", "values": {"plasma_frequency_eV": 3.2, "rms_fermi_velocity_1e5_m_per_s": 5.21, "resistivity_times_mean_free_path_1e-16_ohm_m2": 26.8, "lowest_plasma_frequency_eV": 1.81, "highest_plasma_frequency_eV": 3.71, "resistivity_times_mean_free_path_along_best_axis_1e-16_ohm_m2": 20.0, "resistivity_times_mean_free_path_along_worst_axis_1e-16_ohm_m2": 83.6}, "structure": {"cell": {"a": 3.523, "c": 8.917}, "sites": [["Sc", "1a", 0, 0, 0], ["Hf", "1d", 0.5, 0.5, 0.5], ["Ag", "2g", 0, 0, 0.3303], ["Ag", "2h", 0.5, 0.5, 0.168]], "relaxed_in": "r²SCAN", "starting_structure": "a calculated one from the Open Quantum Materials Database"}, "ground_state": {"method": "r²SCAN", "program": "dft", "energy_above_hull_meV_per_atom": 37, "magnetic_order": "antiferromagnetic", "kind_of_order_is_decided_in_this_method": false}, "notes_on_the_results": {"notes": ["The plasma frequency is 3.71 eV in the ab plane and 1.81 along c, with a root mean square of 3.20. On their own k-mesh, these sums have 0.27 states per eV and atom at the Fermi level.", "The resistivity times λ is 20.0 × 10⁻¹⁶ Ω m² in the ab plane and 83.6 along c, with a harmonic mean of 26.8.", "The remaining notes are on the crystal's structure and ground state.", "The magnetic order is undecided, since the lowest states are too close to rank with confidence."]}, "run_times": {"this_property": ["r²SCAN single point with band energies, 12 runs (12 atoms, 392 k-points, spin-polarised): from 26 s (bands at 56 k-points) to 75 s (bands at 320 k-points) on 16 vCPUs (AMD EPYC), summing to 11 min.", "BoltzTraP2, band interpolation and Boltzmann transport, 5 runs (12 atoms, 12 bands): from 7 s (56 irreducible k-points) to 29 s (1,520 irreducible k-points) on 4 vCPUs (AMD EPYC), summing to 63 s.", "Together these used 3.1 vCPU-hours."]}}